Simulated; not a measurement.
{"formula": "BaMnV2O8", "space_group": "C2/m", "property": "infrared spectrum", "method": {"name": "r²SCAN+U (U = 1.7 eV on Mn and 1 eV on V), from the harmonic vibrations at Γ and the Born charges, with those charges from Berry phases, and with the electronic permittivity in HSE06", "program": "dft", "known_error": "In our tests of r²SCAN on 200 measured infrared and Raman lines of 41 crystals, half of the frequencies were within 1.6% and nine in ten within 7%, soft ones worst, but no intensity was compared with a measurement; none of those tests was on a magnet."}, "notes": ["In our tests HSE06's electronic permittivity was 5% below the measured one in MnO, and 7 to 25% below PBEsol+U's in four oxides.", "By symmetry, the optical modes are 9Ag + 6Bg, seen in Raman spectra alone; and 7Au + 11Bu, seen in infrared spectra alone.", "Only a few kinds of bond are examined in naming a mode's motion, so it may also stretch others.", "The lines are at their harmonic, transverse frequencies. Stability away from Γ wasn't calculated. Intensities are areas, averaged over directions and for a mole of the formula as it's written. A relative one has the largest as 100, and is null where symmetry forbids the line. Brackets give the direction of the field that is absorbed. Only the main shares of the kinetic energy are given.", "The remaining notes are on the crystal's structure and ground state.", "In our tests on oxides, the gap in r²SCAN with a U missed measured ones by 0.5 eV on average, and was about as often too wide as too narrow.", "r²SCAN+U can choose the wrong magnetic order, or give one to a crystal that really has none."], "caution": "The crystal's structure or ground state is in some doubt; see the notes after the results.", "structure": {"cell": {"a": 8.49, "b": 5.486, "c": 7.532, "beta": 94.38}, "sites": [["Ba", "2a", 0, 0, 0], ["Mn", "2c", 0, 0, 0.5], ["V", "4i", 0.3724, 0, 0.6981], ["O", "4i", 0.2191, 0, 0.5411], ["O", "4i", 0.3159, 0, 0.9039], ["O", "8j", 0.0125, 0.2382, 0.3203]], "relaxed_in": "r²SCAN+U (U = 1.7 eV on Mn and 1 eV on V)", "starting_structure": "a calculated one, made by putting other elements into a structure from the Materials Project or the Crystallography Open Database and relaxing it with the learned potential PET-OMat"}, "values": {"infrared_active_lines": 18, "strongest_line_cm-1": 684, "its_intensity_km_per_mol": 4770, "total_intensity_km_per_mol": 15462, "highest_polar_longitudinal_frequency_cm-1": 984, "lines": [{"frequency_cm-1": 62, "symmetry": "Au (∥ b)", "relative_intensity": 1, "raman_active": false, "kinetic_energy": "Ba 61%, O 25%"}, {"frequency_cm-1": 68, "symmetry": "Bu (⊥ b)", "relative_intensity": 0, "raman_active": false, "kinetic_energy": "Ba 66%"}, {"frequency_cm-1": 121, "symmetry": "Bg", "relative_intensity": null, "raman_active": true, "kinetic_energy": "O 97%", "motion": "turns VO₄ groups"}, {"frequency_cm-1": 137, "symmetry": "Ag", "relative_intensity": null, "raman_active": true, "kinetic_energy": "O 60%, V 40%", "motion": "shifts VO₄ groups"}, {"frequency_cm-1": 138, "symmetry": "Bu (⊥ b)", "relative_intensity": 4, "raman_active": false, "kinetic_energy": "Ba 59%, O 25%"}, {"frequency_cm-1": 167, "symmetry": "Bg", "relative_intensity": null, "raman_active": true, "kinetic_energy": "O 62%, V 38%", "motion": "shifts VO₄ groups"}, {"frequency_cm-1": 172, "symmetry": "Au (∥ b)", "relative_intensity": 0, "raman_active": false, "kinetic_energy": "O 85%", "motion": "turns VO₄ groups"}, {"frequency_cm-1": 194, "symmetry": "Bu (⊥ b)", "relative_intensity": 1, "raman_active": false, "kinetic_energy": "O 78%", "motion": "turns VO₄ groups"}, {"frequency_cm-1": 197, "symmetry": "Ag", "relative_intensity": null, "raman_active": true, "kinetic_energy": "O 61%, V 39%", "motion": "shifts VO₄ groups"}, {"frequency_cm-1": 241, "symmetry": "Bg", "relative_intensity": null, "raman_active": true, "kinetic_energy": "O 100%", "motion": "turns VO₄ groups"}, {"frequency_cm-1": 250, "symmetry": "Au (∥ b)", "relative_intensity": 0, "raman_active": false, "kinetic_energy": "O 100%", "motion": "turns VO₄ groups"}, {"frequency_cm-1": 278, "symmetry": "Bu (⊥ b)", "relative_intensity": 5, "raman_active": false, "kinetic_energy": "Mn 42%, O 33%, V 25%"}, {"frequency_cm-1": 325, "symmetry": "Ag", "relative_intensity": null, "raman_active": true, "kinetic_energy": "O 71%, V 29%"}, {"frequency_cm-1": 329, "symmetry": "Au (∥ b)", "relative_intensity": 8, "raman_active": false, "kinetic_energy": "O 60%, Mn 25%"}, {"frequency_cm-1": 340, "symmetry": "Bu (⊥ b)", "relative_intensity": 3, "raman_active": false, "kinetic_energy": "O 91%", "motion": "bends VO₄ groups"}, {"frequency_cm-1": 359, "symmetry": "Au (∥ b)", "relative_intensity": 14, "raman_active": false, "kinetic_energy": "O 67%, Mn 26%", "motion": "bends VO₄ groups"}, {"frequency_cm-1": 368, "symmetry": "Ag", "relative_intensity": null, "raman_active": true, "kinetic_energy": "O 77%, V 23%", "motion": "bends VO₄ groups"}, {"frequency_cm-1": 372, "symmetry": "Bu (⊥ b)", "relative_intensity": 2, "raman_active": false, "kinetic_energy": "O 62%, V 26%", "motion": "bends VO₄ groups"}, {"frequency_cm-1": 398, "symmetry": "Ag", "relative_intensity": null, "raman_active": true, "kinetic_energy": "O 97%", "motion": "bends VO₄ groups"}, {"frequency_cm-1": 404, "symmetry": "Bg", "relative_intensity": null, "raman_active": true, "kinetic_energy": "O 84%, V 16%", "motion": "bends VO₄ groups"}, {"frequency_cm-1": 440, "symmetry": "Bg", "relative_intensity": null, "raman_active": true, "kinetic_energy": "O 84%, V 16%", "motion": "bends VO₄ groups"}, {"frequency_cm-1": 450, "symmetry": "Bu (⊥ b)", "relative_intensity": 21, "raman_active": false, "kinetic_energy": "Mn 53%, O 42%", "motion": "stretches Mn–O"}, {"frequency_cm-1": 472, "symmetry": "Au (∥ b)", "relative_intensity": 15, "raman_active": false, "kinetic_energy": "O 72%, Mn 20%", "motion": "bends VO₄ groups"}, {"frequency_cm-1": 473, "symmetry": "Ag", "relative_intensity": null, "raman_active": true, "kinetic_energy": "O 92%", "motion": "bends VO₄ groups"}, {"frequency_cm-1": 506, "symmetry": "Bu (⊥ b)", "relative_intensity": 13, "raman_active": false, "kinetic_energy": "O 63%, Mn 33%", "motion": "bends VO₄ groups"}, {"frequency_cm-1": 684, "symmetry": "Au (∥ b)", "relative_intensity": 100, "raman_active": false, "kinetic_energy": "O 62%, V 37%", "motion": "stretches V–O antisymmetrically"}, {"frequency_cm-1": 736, "symmetry": "Bg", "relative_intensity": null, "raman_active": true, "kinetic_energy": "O 73%, V 27%", "motion": "stretches V–O antisymmetrically"}, {"frequency_cm-1": 747, "symmetry": "Bu (⊥ b)", "relative_intensity": 70, "raman_active": false, "kinetic_energy": "O 71%, V 28%", "motion": "stretches V–O antisymmetrically"}, {"frequency_cm-1": 801, "symmetry": "Ag", "relative_intensity": null, "raman_active": true, "kinetic_energy": "O 77%, V 23%", "motion": "stretches V–O antisymmetrically"}, {"frequency_cm-1": 843, "symmetry": "Bu (⊥ b)", "relative_intensity": 55, "raman_active": false, "kinetic_energy": "O 69%, V 31%", "motion": "stretches V–O antisymmetrically"}, {"frequency_cm-1": 917, "symmetry": "Bu (⊥ b)", "relative_intensity": 12, "raman_active": false, "kinetic_energy": "O 92%", "motion": "stretches V–O"}, {"frequency_cm-1": 926, "symmetry": "Ag", "relative_intensity": null, "raman_active": true, "kinetic_energy": "O 96%", "motion": "stretches V–O"}, {"frequency_cm-1": 953, "symmetry": "Ag", "relative_intensity": null, "raman_active": true, "kinetic_energy": "O 70%, V 30%", "motion": "stretches V–O antisymmetrically"}]}, "ground_state": {"method": "r²SCAN+U", "program": "dft", "energy_above_hull_meV_per_atom": 0, "magnetic_order": "ferromagnetic", "kind_of_order_is_decided_in_this_method": false}, "notes_on_the_results": {"notes": ["The Born charges, as means over directions and each element's atoms, are 2.89 for Ba, 5.33 for Mn, 4.36 for V and −2.12 for O. A line's dipole needn't follow from the mean Born charges, since their principal values run from 2.36 to 3.82 for Ba, from 3.63 to 6.30 for Mn, from 3.47 to 5.14 for V and from −5.06 to −0.56 for O.", "The remaining notes are on the crystal's structure and ground state.", "The magnetic order is undecided, since the lowest states are too close to rank with confidence.", "The gap depends on the order: in r²SCAN+U and on the same k-points, another state, with opposed spins and no net moment, has a gap that is 0.08 eV wider."]}, "run_times": {"this_property": ["r²SCAN+U finite-difference Γ-point phonons with their ground state (12 atoms, 96 k-points, spin-polarised): 2.0 min on 16 vCPUs (AMD EPYC).", "r²SCAN+U single point with Berry-phase polarisation, 23 runs (12 atoms, 144 k-points, spin-polarised): 9 to 24 s each on 16 vCPUs, summing to 5.9 min.", "HSE06 single point (12 atoms, 30 k-points, spin-polarised): 19 s on 16 vCPUs (Intel Xeon).", "HSE06 DFPT permittivity and Born charges with their ground state (12 atoms, 30 k-points, further k-points of its own for the field's response, spin-polarised): 3.6 min on 16 vCPUs (AMD EPYC).", "Together these used 3.1 vCPU-hours."]}}